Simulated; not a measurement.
{"formula": "Hf4Zr5", "space_group": "I4/mmm", "property": "Bader charges", "method": {"name": "r²SCAN, with Bader's analysis of the density", "program": "our DFT code", "known_error": "In our tests on over 100 crystals, our DFT code's and VASP's mean charges of an element differed by 0.01 e in the median, and by about 0.3 e at most, in perchlorates, where our DFT code's match a calculation with all the electrons."}, "notes": ["Sites are numbered by element in the order of the structure's list, and are given only where an element's atoms differ by 0.05 e or more.", "A Bader charge is not an oxidation state: in a salt it's usually smaller, and in an alloy it also counts how the atoms share the space.", "Our own script averages the atoms' charges, and gives any maximum of the density on a bond between two like atoms of a non-metal or metalloid to those atoms.", "Electrons between the atoms, as in an electride, count as an atom's unless the density has a maximum there.", "The values leave out spin–orbit coupling."], "values": {"mean_charges_e": {"Hf": -0.34, "Zr": 0.27}, "charges_of_unlike_sites_e": {"Zr1": 0.36, "Zr2": 0.25}, "mean_basin_volumes_Å3": {"Hf": 25.0, "Zr": 21.4}}, "structure": {"cell": {"a": 9.587, "c": 4.5}, "sites": [["Hf", "8h", 0.3331, 0.3331, 0], ["Zr", "2a", 0, 0, 0], ["Zr", "8i", 0.3297, 0, 0]], "relaxed_in": "r²SCAN", "starting_structure": "a calculated one from the Alexandria database"}, "ground_state": {"method": "r²SCAN", "program": "our DFT code", "energy_above_hull_meV_per_atom": 103, "magnetic_order": "none"}, "run_times": {"this_property": ["Our DFT code, r²SCAN single point with Bader charges (9 atoms, 648 k-points): 72 s on 4 vCPUs (Intel Xeon)."]}}